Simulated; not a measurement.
{"formula": "C9H10AsNO4", "space_group": "P-1", "property": "Bader charges", "method": {"name": "r²SCAN+rVV10, with Bader's analysis of the density", "program": "our DFT code", "known_error": "In our tests on over 100 crystals, our DFT code's and VASP's mean charges of an element differed by 0.01 e in the median, and by about 0.3 e at most, in perchlorates, where our DFT code's match a calculation with all the electrons."}, "notes": ["Sites are numbered by element in the order of the structure's list, and are given only where an element's atoms differ by 0.05 e or more.", "A Bader charge is not an oxidation state: in a salt it's usually smaller, and in an alloy it also counts how the atoms share the space.", "Our own script averages the atoms' charges, and gives any maximum of the density on a bond between two like atoms of a non-metal or metalloid to those atoms.", "The remaining notes are on the crystal's structure and ground state.", "In a crystal of molecules, the gap in r²SCAN+rVV10 was typically 35 to 45% narrower than by G₀W₀ in our tests."], "structure": {"cell": {"a": 7.976, "b": 8.021, "c": 8.256, "alpha": 96.97, "beta": 100.37, "gamma": 108.9}, "sites": [["C", "2i", 0.0108, 0.1678, 0.3573], ["C", "2i", 0.0293, 0.0011, 0.744], ["C", "2i", 0.0971, 0.8239, 0.0742], ["C", "2i", 0.1166, 0.794, 0.5648], ["C", "2i", 0.2029, 0.1302, 0.7648], ["C", "2i", 0.2727, 0.8397, 0.0318], ["C", "2i", 0.2878, 0.9235, 0.586], ["C", "2i", 0.2926, 0.709, 0.93], ["C", "2i", 0.3289, 0.0908, 0.6853], ["H", "2i", 0.0823, 0.6643, 0.4857], ["H", "2i", 0.1355, 0.4615, 0.1611], ["H", "2i", 0.1797, 0.585, 0.8735], ["H", "2i", 0.2323, 0.0685, 0.2255], ["H", "2i", 0.2359, 0.2615, 0.8391], ["H", "2i", 0.3866, 0.8916, 0.5259], ["H", "2i", 0.3871, 0.9629, 0.0894], ["H", "2i", 0.4122, 0.5676, 0.6213], ["H", "2i", 0.423, 0.7218, 0.9011], ["H", "2i", 0.461, 0.1948, 0.7016], ["As", "2i", 0.2345, 0.3604, 0.3872], ["O", "2i", 0.0457, 0.3064, 0.9849], ["O", "2i", 0.1993, 0.5231, 0.2788], ["O", "2i", 0.2856, 0.4698, 0.5905], ["O", "2i", 0.3956, 0.2912, 0.3336], ["N", "2i", 0.107, 0.9682, 0.1857]], "relaxed_in": "r²SCAN+rVV10", "starting_structure": "a measured one from the Crystallography Open Database"}, "values": {"mean_charges_e": {"C": 0.15, "H": 0.24, "As": 2.49, "O": -1.23, "N": -1.35}, "charges_of_unlike_sites_e": {"C1": -0.4, "C2": 0.42, "C3": 1.48, "C4": 0.0, "C5": 0.0, "C6": -0.05, "C7": -0.02, "C8": -0.05, "C9": -0.04, "H1": 0.1, "H2": 0.65, "H3": 0.11, "H4": 0.5, "H5": 0.12, "H6": 0.07, "H7": 0.05, "H8": 0.66, "H9": 0.08, "H10": 0.08}, "mean_basin_volumes_Å3": {"C": 10.2, "H": 4.9, "As": 9.0, "O": 17.7, "N": 13.5}}, "ground_state": {"method": "r²SCAN+rVV10", "program": "our DFT code", "energy_above_hull_meV_per_atom": 225, "magnetic_order": "none"}, "notes_on_the_results": {"notes": ["The basins leave out 3% of the cell, where the density is under 0.001 electrons per bohr³.", "The remaining notes are on the crystal's structure and ground state.", "Its volume ends 8% smaller than in the measured structure from which it began. The calculation leaves out thermal and zero-point expansion."]}, "run_times": {"this_property": ["Our DFT code, r²SCAN+rVV10 single point with Bader charges (50 atoms, 96 k-points): 33 s on 16 vCPUs (AMD EPYC)."]}}